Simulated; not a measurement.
{"formula": "K2La2USe6", "space_group": "C2/m", "property": "relaxed structure and formation energy", "method": {"name": "r²SCAN+rVV10", "program": "dft", "known_error": "On compounds of Pa to Cm in our tests, with or without rVV10, it missed over 50 measured formation enthalpies by 0.07 to 0.08 eV per atom and 147 volumes by 2.2% on average. Its competing phases and elements may have used any of our builds. Put on one zero, their energies agreed within 0.13 meV per atom in nine of ten, but about one magnetic run in fifty ended in another state."}, "notes": ["A learned potential took the relaxation's first steps, and DFT finished it. No distortion of lower symmetry was looked for, except any that an order of spins or orbitals brings, so the crystal may be unstable against one.", "The values with spin–orbit coupling rest on a further run, with no atom moved and the spins started along c. All the others leave it out. With Pa to Cm we haven't tested the coupling's effect on the formation energy against measurement, and it can differ much between functionals and between programs.", "The hull is built from a list of measured and predicted phases of these elements, in the same method. Most of those were relaxed by a learned potential and then loosely by DFT, which in a few left the potential's cell as it was.", "In our tests the cohesive energies of Th to Cm missed by up to 1 eV per atom.", "A label such as Se1 counts that element's sites, in the structure's order.", "The formation energy is relative to bcc K, double hcp La, α-U and trigonal Se.", "Our list of phases has no other structure of this formula, so none was compared.", "A partly filled 5f shell has several states in r²SCAN, and a calculation can end in one that is up to 0.1 eV per atom above the lowest, with another gap and another ranking of the magnetic orders.", "The moments on uranium are the spins alone, without the orbital moment, which opposes the spin and is usually as large or larger. The real moments on uranium, and their order, may be quite different, or they may vanish.", "Uranium has no stable isotope, so this crystal is radioactive.", "Its gap is called direct or indirect in the zone of the magnetic cell, which is twice as large as the crystal's primitive cell and folds its bands. r²SCAN puts the filled 5f levels of uranium too high and the empty ones too low, so the real gap may be much wider than r²SCAN's.", "With spin–orbit coupling a gap in r²SCAN+rVV10 is usually too narrow, so it needn't be nearer the real one than the gap without.", "r²SCAN+rVV10 can choose the wrong magnetic order, or give one to a crystal that really has none."], "caution": "Some of these results are doubtful; see the notes after them.", "structure": {"cell": {"a": 7.546, "b": 12.969, "c": 7.988, "beta": 108.56}, "sites": [["K", "4g", 0, 0.1705, 0], ["La", "4h", 0, 0.3341, 0.5], ["U", "2c", 0, 0, 0.5], ["Se", "4i", 0.2437, 0, 0.2925], ["Se", "8j", 0.2287, 0.1603, 0.708]], "relaxed_in": "r²SCAN+rVV10", "before_relaxation": {"source": "a calculated one from the Alexandria database", "space_group": "C2/m", "cell": {"a": 7.597, "b": 12.994, "c": 8.174, "beta": 108.09}, "sites": [["K", "4g", 0, 0.1698, 0], ["La", "4h", 0, 0.3341, 0.5], ["U", "2c", 0, 0, 0.5], ["Se", "4i", 0.2449, 0, 0.2978], ["Se", "8j", 0.2263, 0.1598, 0.7026]]}}, "values": {"formation_energy_eV_per_atom": -1.913, "energy_above_hull_meV_per_atom": 49, "cohesive_energy_eV_per_atom": 4.87, "band_gap_eV": 0.96, "gap_is_direct": false, "least_direct_gap_eV": 0.97, "density_g_per_cm3": 4.79, "volume_Å3_per_atom": 33.68, "magnetic_order": "antiferromagnetic", "kind_of_order_is_decided_in_this_method": false, "net_moment_μB_per_formula_unit": 0.0, "formation_energy_with_spin_orbit_eV_per_atom": -1.914, "band_gap_with_spin_orbit_eV": 0.79, "dimensions_of_bonding": 3, "is_polar": false, "nearest_neighbours_Å": {"U–Se": 2.84, "La–Se": 3.0, "K–Se": 3.32}, "neighbours": {"K": "6 Se (4 at 3.32 and 2 at 3.38 Å) [KSe₆ octahedron, angles 77 to 100°]", "La": "6 Se (2 at 3.00, 2 at 3.01 and 2 at 3.02 Å) [LaSe₆ octahedron, angles 82 to 96°]", "U": "6 Se (2 at 2.84 and 4 at 2.87 Å) [USe₆ octahedron]", "Se1": "1 U at 2.84 Å, 2 La at 3.01 Å and 2 K at 3.32 Å", "Se2": "1 U at 2.87 Å, 2 La at 3.00 and 3.02 Å and 2 K at 3.32 and 3.38 Å"}, "lowest_mixture_of_other_formulas": [{"formula": "KLaSe2", "space_group": "R-3m", "share_of_atoms": 0.364, "formation_energy_eV_per_atom": -2.097, "structure_is_by_analogy": true}, {"formula": "La2USe5", "space_group": "Pnma", "share_of_atoms": 0.364, "formation_energy_eV_per_atom": -2.096, "structure_is_from": "the Materials Project"}, {"formula": "K2USe3", "space_group": "C2/m", "share_of_atoms": 0.273, "formation_energy_eV_per_atom": -1.606, "structure_is_by_analogy": true}], "energy_above_that_mixture_meV_per_atom": 49}, "notes_on_the_results": {"notes": ["Through its 6 Se, La shares edges with 3 La and 3 U. Through its 6 Se, U shares edges with 6 La. That count leaves out K.", "The magnetic order is undecided, since the lowest states are too close to rank with confidence.", "The gap depends on the order: in r²SCAN+rVV10 and on the same k-points, another state, with a net moment of 2.0 μB per formula unit, has a gap that is 0.09 eV narrower.", "In its magnetic order, a distortion strains the crystal by up to 0.2%, which is averaged out in the structure that is given.", "Its band edges weren't searched for again with spin–orbit coupling, so its gap with that may be too wide."]}, "run_times": {"relaxation_and_ground_state": ["The learned potential PET-OMat, first guess at the structure, which DFT may not use (11 atoms): 8 s on 4 vCPUs (Intel Xeon).", "r²SCAN+rVV10 single point, 7 runs (11 atoms): from 15 s (32 k-points, light settings) to 41 s (42 k-points, spin-polarised, light settings) on 4 vCPUs (Intel Xeon), summing to 3.5 min.", "r²SCAN+rVV10 single point, 11 runs (spin-polarised): from 8 s (22 atoms, 21 k-points, light settings) to 2.0 min (22 atoms, 64 k-points) on 16 vCPUs, summing to 6.1 min.", "r²SCAN+rVV10 relaxation, 3 runs (spin-polarised): from 4.6 min (11 atoms, 60 k-points, 7 steps) to 14 min (22 atoms, 32 k-points, 5 steps) on 16 vCPUs, summing to 25 min.", "r²SCAN+rVV10 single point with band energies, 3 runs (22 atoms, spin-polarised): from 23 s (24 k-points, bands at 13 k-points) to 2.0 min (64 k-points, bands at 53 k-points) on 16 vCPUs (AMD EPYC), summing to 3.6 min.", "r²SCAN+rVV10+SOC single point with band energies (22 atoms, 24 k-points, bands at 13 k-points): 9.2 min on 16 vCPUs (Intel Xeon).", "Together these used 12 vCPU-hours."]}}